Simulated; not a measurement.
{"material": "amorphous Ta₇₆Co₁₃W₁₁", "nominal_atomic_percent": {"Co": 13.0, "Ta": 76.0, "W": 11.0}, "how_its_cells_were_made": "The learned potential PET-OMat-S 1.0 cooled 6 melts of about 100 atoms (starting temperature 2800 to 3300 K) at 22 to 26 K/ps, with its pressure corrected to DFT's, to 45% of their starting temperature, and then to 300 K in a few ps. VASP, in r²SCAN at one k-point, with collinear spin from a ferromagnetic start, then relaxed each glass's atoms and volume at 0 K. So fast a quench leaves more disorder than a real glass has, and the composition may really crystallise or unmix.", "cell": "Number 2 of 6. One cell's values scatter about the glass's.", "atoms_in_the_cell": {"Co": 13, "Ta": 77, "W": 11}, "structure": {"method": "A learned potential's quench, relaxed in r²SCAN by VASP.", "cubic_cell_side_angstrom": 12.034, "positions_angstrom": {"Co": [[3.5, 6.28, 3.67], [2.15, 2.22, 8.82], [9.39, 6.31, 12.03], [8.77, 10.6, 1.01], [4.02, 8.62, 3.41], [10.44, 0.16, 5.56], [7.2, 10.61, 7.91], [5.18, 3.58, 4.78], [1.92, 3.66, 11.01], [8.37, 8.42, 11.25], [4.36, 10.06, 11.91], [1.89, 10.25, 7.35], [7.87, 9.85, 3.36]], "Ta": [[3.19, 9.08, 10.11], [9.27, 3.23, 8.36], [8.51, 5.38, 6.87], [11.49, 10.22, 6.69], [0.03, 3.68, 9.42], [3.27, 0.16, 0.27], [10.57, 7.36, 6.69], [10.78, 8.43, 11.31], [3.26, 4.51, 8.9], [6.54, 9.49, 0.6], [2.66, 11.85, 9.09], [3.49, 10.35, 4.95], [9.09, 4.12, 10.92], [0.67, 5.76, 4.67], [2.87, 3.29, 4.08], [2.04, 5.42, 1.76], [7.13, 7.94, 7.26], [6.97, 2.71, 6.67], [6.14, 7.76, 2.83], [1.48, 3.31, 6.61], [2.22, 2.61, 1.13], [10.76, 11.61, 0.11], [6.67, 3.34, 0.45], [5.01, 10.93, 2.49], [2.45, 10.1, 1.88], [9.64, 2.49, 5.65], [7.93, 5.66, 2.38], [2.08, 6.33, 10.48], [7.4, 0.25, 2.59], [4.92, 7.65, 5.48], [10.95, 8.35, 4.24], [6.72, 6.44, 0.1], [5.51, 0.34, 7.37], [4.88, 2.05, 2.04], [4.25, 2.02, 10.46], [11.24, 6.52, 2.11], [11.45, 2.51, 0.28], [1.54, 8.16, 5.95], [5.16, 1.01, 4.72], [2.41, 0.6, 6.2], [11.81, 5.26, 11.84], [10.57, 6.17, 9.27], [3.26, 5.39, 5.94], [3.43, 7.34, 7.94], [6.25, 10.1, 5.2], [7.88, 0.41, 5.24], [8.74, 1.46, 0.34], [1.13, 10.39, 11.44], [5.69, 5.32, 7.37], [0.84, 10.62, 4.27], [8.89, 9.8, 5.96], [4.15, 4.64, 11.8], [11.65, 9.48, 1.79], [6.46, 8.88, 9.8], [9.18, 0.07, 7.78], [11.43, 10.93, 9.41], [0.48, 8.43, 8.86], [5.07, 4.98, 2.39], [6.25, 4.11, 9.75], [8.44, 10.96, 10.47], [6.22, 0.32, 0.16], [11.89, 1.26, 7.7], [9.84, 5.13, 4.29], [3.99, 7.58, 0.76], [7.4, 3.02, 3.57], [4.98, 6.62, 10.03], [0.11, 3.67, 2.88], [4.56, 9.85, 7.6], [10.24, 1.37, 10.04], [2.75, 0.59, 3.25], [4.21, 2.75, 7.04], [0.23, 1.42, 4.56], [10.16, 11.11, 3.4], [0.96, 5.95, 7.69], [5.32, 11.37, 9.94], [8.92, 8.24, 1.77], [7.29, 1.53, 9.71]], "W": [[9.9, 1.71, 2.87], [9.7, 3.99, 1.55], [11.08, 4.39, 6.72], [0.55, 0.31, 1.82], [9.46, 9.04, 8.67], [6.58, 5.49, 4.79], [1.24, 7.8, 0.41], [7.92, 6.32, 9.5], [8.23, 7.51, 4.71], [1.63, 7.88, 3.15], [0.99, 1.09, 10.77]]}}, "density": {"method": "The volume that VASP's r²SCAN gave after the learned potential's quench.", "known_error": "Against 31 measured amorphous metals it was 3% high on average, and its root-mean-square error in a change was 9%.", "g_per_cm3": 15.9}}